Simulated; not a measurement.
{"molecule": "GaMe2(OH2)", "what": "The cross section and rate for the ionisation of aquadimethylgallium by electrons, with its polarisability, in the gas", "formula": "C2H8GaO", "ligands": {"Me": "methyl", "OH2": "aqua"}, "about": "Each species is calculated as one molecule in vacuum, in its lowest form found. Molecules are chosen to fill series, and some have never been made.", "series": ["The ions of MMe2(OH2), in the gas", "The ions of Ga(OH2)X2, in the gas", "The ions of GaMe2L (L neutral), in the gas", "The ions of GaMeₙ(OH2), in the gas"], "method": {"structure": "The lowest form found of the neutral, a doublet, from starts that the learned potential OrbMol-v2 proposed. It was relaxed in ωB97X-D3(BJ), in PySCF.", "cross_section": "The binary-encounter-Bethe (BEB) model of Kim and Rudd (Phys. Rev. A 50, 3954), a formula with no fitted constant, on the binding and kinetic energies of Hartree–Fock orbitals from PySCF 2.15.1. Those are in def2-TZVP. The level with the largest share (99%) of the orbital that ωB97X-D3(BJ)'s ion lacks is moved to ωB97M-V's vertical ionisation energy, as is any that lies above that, and the others keep Hartree–Fock's energies, which are often too deep. The rates depend strongly on those levels, so they're rougher than the peak. It's the total over all the ions that a collision gives, but leaves out excitation followed by autoionisation. Orbitals of like energies are listed together. Atoms beyond Ne have that basis uncontracted, and SBKJC core potentials, after Huo and Kim (Chem. Phys. Lett. 319, 576). Ionisation from those cores is left out.", "on_G₀W₀'s_levels": "The same sum, on ωB97X-D3(BJ)'s orbitals in that basis, with their binding energies from PySCF's G₀W₀ (density-fitted, by analytic continuation), and with no level moved. Each estimates a band of the photoelectron spectrum, without spin–orbit coupling, though beyond about 20 eV a real band often breaks up into satellites. Levels that DFT puts deeper than 40 eV only keep DFT's energies, and are marked so. A level's make-up is Löwdin's, in the free atoms' orbitals. Each spin has levels of its own, which only roughly stand for the ion's multiplets.", "dipole_and_polarisability": "ωB97M-V without its VV10 term, in PySCF, with all electrons in x2c-TZVPPall and diffuse functions. The polarisability is the electronic part alone, from the dipole in small static fields."}, "checks_against_measurements": ["On 13 measured peak cross sections of main-group molecules (etchants, CO2 and halides of Si, Ga, Ge and Sn), BEB on Hartree–Fock's levels is off by a mean of 1.54 Å² (20.6%), and it misses the limits that were set beforehand (20% in values, 50% in their differences, and 85% of those with the right sign). Its mean signed error is -9.8%, and its largest is 3.71 Å². Its differences between related molecules are 38% off, and 10 of the 11 that are clearly not zero have the right sign. On those 13, BEB on G₀W₀'s levels is off by 22.7%, and misses the limits too. On 7 more (alcohols, oxides of nitrogen and C2H2), which are too few to judge, the two are off by 12.5% and 20.6%, or 16.1% and 19.5% with a rough value for SiMe4.", "The rates, and the cross sections away from the peak, aren't checked.", "On 240 measured photoelectron bands up to 20 eV, of 50 small closed-shell molecules with no metal (matched in order), G₀W₀ is off by a mean of 0.24 eV (1.6%) and at most 1.0 eV, which passes the limit of 3% that was set beforehand. On 58 measured first bands of closed shells, many with heavy atoms, G₀W₀ is off by a mean of 0.15 eV (1.3%) and at most 0.5 eV, which passes the limit of 3% that was set beforehand. Radicals' aren't checked.", "On 16 measured polarisabilities (of hydrides, halides, three metallocenes and OsO4), ωB97M-V is off by a mean of 0.31 Å³ (3.6%), which passes the limit of 6% that was set beforehand, as do its trends. It had no case like this one, so this counts as unchecked."], "vertical_ionisation_energy_eV": {"ωB97M-V": 6.32, "PBE0-D3(BJ)": 6.34, "r²SCAN-D4": 6.41, "B2GP-PLYP-D3(BJ)": 6.3, "CCSD(T)": 6.35}, "Hartree–Fock_orbitals_[binding_eV,kinetic_eV,electrons]": [[6.8, 23.3, 1, "moved to the ionisation energy"], [9.6, 32.9, 1], [10.3, 33.6, 1], [12.5, 31.5, 1], [13.4, 34.3, 1], [14.2, 26.2, 5], [14.4, 25.4, 3], [15.8, 56.5, 2], [17.6, 55.6, 2], [20.9, 49.1, 2], [24.3, 37.1, 3], [24.7, 36.1, 1], [30.7, 349.8, 10], [38.2, 71.5, 2], [121.9, 166.8, 6], [177.9, 88.6, 2], [304.3, 435.9, 4], [561.0, 794.4, 2]], "BEB_cross_section_Å²": {"8 eV": 0.411, "10 eV": 0.881, "12 eV": 1.48, "15 eV": 2.55, "20 eV": 5.1, "30 eV": 8.61, "50 eV": 11.5, "70 eV": 12.0, "100 eV": 11.7, "200 eV": 9.38, "500 eV": 5.68, "1000 eV": 3.53}, "its_peak": {"eV": 72, "Å²": 12.0}, "BEB_rate_coefficient_for_Maxwellian_electrons_m³_per_s": {"kT = 2 eV": {"value": 1.1e-15, "with_the_methods'_highest_and_lowest_ionisation_energies": [1e-15, 1.1e-15]}, "kT = 3 eV": {"value": 5e-15, "with_the_methods'_highest_and_lowest_ionisation_energies": [4.8e-15, 5e-15]}, "kT = 5 eV": {"value": 2.2e-14, "with_the_methods'_highest_and_lowest_ionisation_energies": [2.2e-14, 2.2e-14]}, "kT = 10 eV": {"value": 9.3e-14, "with_the_methods'_highest_and_lowest_ionisation_energies": [9.2e-14, 9.3e-14]}}, "on_G₀W₀'s_levels": {"G₀W₀_levels_[binding_eV,kinetic_eV,electrons,make-up]": [[6.4, 26.2, 1, "50% Ga 4p, 22% Ga 4s"], [9.2, 35.3, 1, "73% C 2p"], [9.6, 36.2, 1, "74% C 2p"], [11.9, 41.1, 1, "43% C 2p, 26% O 2p"], [12.4, 45.8, 1, "39% O 2p, 34% C 2p"], [13.4, 27.2, 5, "58% C 2p, 38% H 1s"], [13.6, 26.8, 3, "57% C 2p, 35% H 1s"], [14.1, 50.6, 2, "70% O 2p"], [16.0, 54.0, 2, "72% O 2p"], [19.9, 50.4, 2, "69% O 2p, 28% H 1s"], [21.4, 49.8, 3, "48% C 2s, 38% H 1s"], [21.7, 48.8, 1, "48% C 2s, 37% H 1s"], [24.9, 346.4, 10, "98% Ga 3d"], [33.4, 71.9, 2, "70% O 2s, 25% H 1s"], [104.0, 165.7, 6, "100% Ga 3p", "DFT's"], [154.8, 87.9, 2, "99% Ga 3s", "DFT's"], [278.4, 435.5, 4, "99% C 1s", "DFT's"], [524.4, 793.8, 2, "100% O 1s", "DFT's"]], "BEB_cross_section_Å²": {"8 eV": 0.34, "10 eV": 0.83, "12 eV": 1.45, "15 eV": 2.85, "20 eV": 5.65, "30 eV": 9.53, "50 eV": 12.6, "70 eV": 13.2, "100 eV": 12.8, "200 eV": 10.3, "500 eV": 6.27, "1000 eV": 3.91}, "its_peak": {"eV": 72, "Å²": 13.2}, "BEB_rate_coefficient_for_Maxwellian_electrons_m³_per_s": {"kT = 2 eV": 1e-15, "kT = 3 eV": 5e-15, "kT = 5 eV": 2.4e-14, "kT = 10 eV": 1e-13}, "agreement": "Its first level, at 6.44 eV, is 2% above ωB97M-V's vertical ionisation energy. Its peak is 9% above that on Hartree–Fock's levels, and its rate at kT = 3 eV is 2% above theirs."}, "in_ωB97M-V": {"dipole_moment_D": 2.89, "mean_polarisability_Å³": 12.0}, "atoms_in_ωB97X-D3(BJ)_Å": "Ga 0.000 0.000 0.000; C 1.719 -0.429 0.925; H 2.572 -0.430 0.244; H 1.898 0.306 1.715; H 1.656 -1.420 1.387; C -1.593 0.514 1.101; H -1.291 1.202 1.897; H -2.015 -0.379 1.571; H -2.385 0.980 0.511; O 0.580 2.304 -0.419; H 1.155 2.352 -1.191; H -0.234 2.760 -0.661", "run_times": ["ωB97X-D3(BJ) relaxations of a neutral species, with its vibrations, and its single points in four functionals and with spin–orbit coupling, and its ions at that structure, its Hartree–Fock orbitals and its dipole in small fields, in PySCF (12 atoms): 1,963 s on 4 vCPUs (AMD EPYC).", "ωB97X-D3(BJ) single points of a neutral and its cation, with the neutral's Hartree–Fock orbitals and G0W0 levels, in PySCF (12 atoms): 81 s on 4 vCPUs (AMD EPYC)."]}